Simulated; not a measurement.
{"formula": "Ti2RuPt", "space_group": "Cmcm", "property": "relaxed structure and formation energy", "method": {"name": "r²SCAN", "program": "dft", "known_error": "On alloys and other crystals with few anions or none in our tests, it missed measured formation enthalpies by 0.05 eV per atom and volumes by 1.5% on average. Its competing phases and elements may have used any of our builds. Put on one zero, their energies agreed within 0.13 meV per atom in nine of ten, but about one magnetic run in fifty ended in another state."}, "notes": ["A learned potential took the relaxation's first steps, and DFT finished it. No distortion of lower symmetry was looked for, except any that an order of spins or orbitals brings, so the crystal may be unstable against one.", "The values with spin–orbit coupling rest on a further run, with no atom moved. All the others leave it out.", "The hull is built from a list of measured and predicted phases of these elements, in the same method. Most of those were relaxed by a learned potential and then loosely by DFT, which in a few left the potential's cell as it was.", "In our tests the cohesive energies of 22 transition metals missed by 0.4 eV per atom on average, and a compound carries its elements' errors in proportion.", "The states at the Fermi level are averaged over about 0.1 eV.", "The formation energy is relative to ω-Ti (lower in r²SCAN than its usual form), hcp Ru and fcc Pt."], "values": {"formation_energy_eV_per_atom": -0.857, "energy_above_hull_meV_per_atom": 65, "cohesive_energy_eV_per_atom": 6.19, "band_gap_eV": 0.0, "states_at_fermi_level_per_eV_per_atom": 0.68, "unenhanced_sommerfeld_coefficient_mJ_per_K2_per_mol_of_atoms": 1.61, "density_g_per_cm3": 10.78, "volume_Å3_per_atom": 15.09, "magnetic_order": "none", "formation_energy_with_spin_orbit_eV_per_atom": -0.857, "band_gap_with_spin_orbit_eV": 0.0, "states_at_fermi_level_with_spin_orbit_per_eV_per_atom": 0.68, "dimensions_of_bonding": 3, "is_polar": false, "nearest_neighbours_Å": {"Ti–Pt": 2.6, "Ti–Ru": 2.63}, "neighbours": {"Ti": "4 Pt (1 at 2.60, 2 at 2.67 and 1 at 2.89 Å), 4 Ru (1 at 2.63, 2 at 2.69 and 1 at 2.85 Å) and 6 Ti at 2.86 to 3.38 Å", "Ru": "8 Ti (2 at 2.63, 4 at 2.69 and 2 at 2.85 Å), 4 Pt (2 at 2.98 and 2 at 2.99 Å) and 2 Ru at 3.14 Å", "Pt": "8 Ti (2 at 2.60, 4 at 2.67 and 2 at 2.89 Å) and 4 Ru (2 at 2.98 and 2 at 2.99 Å) [distorted anticuboctahedron]"}, "shortest_distances_of_other_pairs_Å": {"Pt–Pt": 3.7}, "lowest_mixture_of_other_formulas": [{"formula": "TiRu", "space_group": "Pm-3m", "share_of_atoms": 0.5, "formation_energy_eV_per_atom": -0.839, "structure_is_from": "the Materials Project"}, {"formula": "TiPt", "space_group": "P2_1/m", "share_of_atoms": 0.5, "formation_energy_eV_per_atom": -1.005, "structure_is_by_analogy": true}], "energy_above_that_mixture_meV_per_atom": 65}, "structure": {"cell": {"a": 5.924, "b": 9.222, "c": 4.419}, "sites": [["Ti", "8g", 0.241, 0.1115, 0.25], ["Ru", "4c", 0, 0.3792, 0.25], ["Pt", "4c", 0, 0.8394, 0.25]], "relaxed_in": "r²SCAN", "before_relaxation": {"source": "a calculated one from the Alexandria database", "space_group": "Cmcm", "cell": {"a": 5.935, "b": 9.264, "c": 4.455}, "sites": [["Ti", "8g", 0.2415, 0.1109, 0.25], ["Ru", "4c", 0, 0.3784, 0.25], ["Pt", "4c", 0, 0.841, 0.25]]}}, "notes_on_the_results": {"notes": ["Another structure of this formula, one built by analogy with a form of Ti₂TcPt, in space group Fm-3m, lies 97 meV per atom above the crystal.", "No lower state came from starting with parallel or opposed spins."]}, "run_times": {"relaxation_and_ground_state": ["The learned potential PET-MAD, first guess at the structure, which DFT may not use (8 atoms): 11 s on 4 vCPUs (AMD EPYC).", "r²SCAN single point, 9 runs (8 atoms): from 5 s (256 k-points, light settings) to 22 s (256 k-points, spin-polarised, light settings) on 4 vCPUs, summing to 2.0 min.", "r²SCAN single point, 2 runs (16 atoms, 128 k-points, spin-polarised, light settings): 12 s each on 16 vCPUs (Intel Xeon).", "r²SCAN relaxation (8 atoms, 336 k-points, 7 steps): 12 s on 16 vCPUs (Intel Xeon).", "r²SCAN single point with band energies (8 atoms, 360 k-points, bands at 317 k-points): 14 s on 16 vCPUs (Intel Xeon).", "r²SCAN single point with density of states (8 atoms, 216 k-points, 1,728-point k-mesh for the density of states): 9 s on 16 vCPUs (AMD EPYC).", "r²SCAN+SOC single point with density of states (8 atoms, 216 k-points, 1,728-point k-mesh for the density of states): 37 s on 16 vCPUs (Intel Xeon).", "Together these used 34 vCPU-minutes."]}}